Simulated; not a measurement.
{"formula": "Fe5ZnAl6", "space_group": "Cmmm", "property": "Bader charges", "method": {"name": "r²SCAN, with Bader's analysis of the density", "program": "our DFT code", "known_error": "In our tests on over 100 crystals, our DFT code's and VASP's mean charges of an element differed by 0.01 e in the median, and by about 0.3 e at most, in perchlorates, where our DFT code's match a calculation with all the electrons."}, "notes": ["Sites are numbered by element in the order of the structure's list, and are given only where an element's atoms differ by 0.05 e or more.", "A Bader charge is not an oxidation state: in a salt it's usually smaller, and in an alloy it also counts how the atoms share the space.", "Our own script averages the atoms' charges, and gives any maximum of the density on a bond between two like atoms of a non-metal or metalloid to those atoms.", "Electrons between the atoms, as in an electride, count as an atom's unless the density has a maximum there.", "The remaining notes are on the crystal's structure and ground state.", "r²SCAN puts the magnetic metals Cr, Fe and Co too low in energy beside many of their compounds, so one that has been made can seem unstable, most of all where that element is among its competing phases.", "r²SCAN can give a metal moments that are too large, or that the real one lacks, and can choose the wrong order."], "caution": "The crystal's structure or ground state is in some doubt; see the notes after the results.", "values": {"mean_charges_e": {"Fe": -1.06, "Zn": -0.66, "Al": 0.99}, "charges_of_unlike_sites_e": {"Fe1": -1.27, "Fe2": -0.85, "Fe3": -1.16}, "mean_basin_volumes_Å3": {"Fe": 16.6, "Zn": 15.1, "Al": 9.6}}, "structure": {"cell": {"a": 3.727, "b": 11.262, "c": 7.398}, "sites": [["Fe", "2a", 0, 0, 0], ["Fe", "4i", 0, 0.3316, 0], ["Fe", "4j", 0, 0.3391, 0.5], ["Zn", "2d", 0, 0, 0.5], ["Al", "4l", 0, 0.5, 0.2405], ["Al", "8n", 0, 0.1687, 0.2517]], "relaxed_in": "r²SCAN", "starting_structure": "a calculated one from the Alexandria database"}, "ground_state": {"method": "r²SCAN", "program": "our DFT code", "energy_above_hull_meV_per_atom": 43, "magnetic_order": "ferrimagnetic"}, "notes_on_the_results": {"notes": ["The remaining notes are on the crystal's structure and ground state.", "The crystal's relaxation moved far from the starting structure.", "Against the structure on which the magnetic orders were first compared, the lowest one's relaxation strains the crystal by up to 2.8% and shifts atoms by up to 0.07 Å."]}, "run_times": {"this_property": ["Our DFT code, r²SCAN single point with Bader charges (12 atoms, 600 k-points, spin-polarised): 47 s on 16 vCPUs (AMD EPYC)."]}}